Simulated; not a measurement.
{"formula": "Zr5Co2Ge", "space_group": "I4/mcm", "property": "orbital make-up of the electronic states", "method": {"name": "r²SCAN, with Löwdin's projections of the states", "program": "our DFT code", "known_error": "In our tests on 61 crystals, our DFT code and VASP agreed within 0.05 eV on a centre and 1 point on a share nine times in ten, but another choice of orbitals often changes a share by 10 to 60% of itself, and typically moves a centre by 0.1 eV, or by 0.3 for an early metal's d and 0.7 for a metal's p."}, "notes": ["Our DFT code projects the states on free atoms' orbitals, made orthogonal by Löwdin's method, and our own script averages over energy, so counts and shares are approximate.", "A shell's centre is the mean energy of the middle 80% of its filled states, over all its element's atoms, and its marks are the means around their 10% and 90% points. Its count includes its share of the bonds, so a formally empty shell has one too.", "Energies are from the Fermi level, and states are counted down to −12 eV, or −17 for Zr 4d, Ge 4s and Ge 4p. A shell may have gaps between its marks, so its centre is a mean and needn't be a level. Weight in a distant band can pull a mark far out, and the centre too.", "Densities of states are of both spins, and are converged to about 5%, except beside narrow peaks and in dips. Those at the Fermi level are averaged over about 0.1 eV, so beside a steep edge they take in its tail.", "The rest of the states lies in shells that aren't named, such as most elements' outer s, or in no orbital, as between the atoms. Most metals' empty p shells aren't projected on, so their neighbours' counts and shares take in part of that weight.", "The remaining notes are on the crystal's structure and ground state.", "r²SCAN puts the magnetic metals Cr, Fe and Co too low in energy beside many of their compounds, so one that has been made can seem unstable, most of all where that element is among its competing phases."], "caution": "The crystal's structure or ground state is in some doubt; see the notes after the results.", "values": {"filled_shells": {"Zr 4d": {"electrons_per_atom": 3.1, "centre_eV": -1.88, "lower_mark_eV": -3.9, "upper_mark_eV": -0.3}, "Co 3d": {"electrons_per_atom": 7.9, "centre_eV": -1.96, "lower_mark_eV": -3.0, "upper_mark_eV": -0.8}, "Ge 4s": {"electrons_per_atom": 1.4, "centre_eV": -8.98, "lower_mark_eV": -9.3, "upper_mark_eV": -6.2}, "Ge 4p": {"electrons_per_atom": 3.2, "centre_eV": -2.8, "lower_mark_eV": -4.2, "upper_mark_eV": -1.1}}, "states_at_the_fermi_level_per_eV_per_atom": 0.98, "mean_states_per_eV_per_atom_in_ranges_from_the_fermi_level": {"−1.5 to 0 eV": 1.11, "−0.3 to 0 eV": 0.86, "0 to 0.3 eV": 1.03, "0 to 1.5 eV": 1.02}, "shares_at_the_fermi_level_percent": {"Zr 4d": 67, "Co 3d": 21, "Ge 4p": 2, "the rest": 10}, "states_at_the_fermi_level_per_eV_per_atom_of_its_element": {"Zr 4d": 1.05, "Co 3d": 0.81, "Ge 4s": 0.016, "Ge 4p": 0.15}}, "structure": {"cell": {"a": 6.65, "c": 13.504}, "sites": [["Zr", "4c", 0, 0, 0], ["Zr", "16l", 0.1605, 0.6605, 0.1459], ["Co", "8h", 0.3654, 0.8654, 0], ["Ge", "4a", 0, 0, 0.25]], "relaxed_in": "r²SCAN", "starting_structure": "a calculated one from the Alexandria database"}, "ground_state": {"method": "r²SCAN", "program": "our DFT code", "energy_above_hull_meV_per_atom": 123, "magnetic_order": "antiferromagnetic", "kind_of_order_is_decided_in_this_method": false}, "notes_on_the_results": {"notes": ["Within 1.5 eV of the Fermi level the density of states, per eV and atom and averaged over about 0.1 eV, is highest (1.38) at the lower end of that range. Within 1.5 eV of the Fermi level it is lowest (0.58) at +1.45 eV.", "The remaining notes are on the crystal's structure and ground state.", "The magnetic order is undecided, since the lowest states are too close to rank with confidence. DFT often gives a metal weak moments that the real one lacks, so this one's may not be real."]}, "run_times": {"this_property": ["Our DFT code, r²SCAN single point with density of states (32 atoms, 108 k-points, 500-point k-mesh for the density of states, spin-polarised): 11 min on 16 vCPUs (Intel Xeon)."]}}